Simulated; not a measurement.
{"formula": "SrTe2F10", "space_group": "C2/c", "property": "point defect", "of": {"defect": "S on F's site", "site": ["F", "8f", 0.1653, 0.1006, 0.4532]}, "method": {"name": "r²SCAN+rVV10 supercell at one k-point, searched from several starting structures in PBEsol, corrected for its size, and set against HSE06's band edges", "program": "VASP 6.6.1, with our DFT code for the band edges and the permittivity, and pydefect 0.10.1 for the correction", "known_error": "Twenty-four acceptors' levels were 0.26 eV from measured ones on average, and mostly too deep; formation energies were 0.5 eV off for Schottky and Frenkel pairs, nearly all in halides, and a like calculation of neutral oxygen vacancies was 0.8 eV off."}, "notes": ["Only the nearest neighbours are listed, so longer bonds may be left out.", "The remaining notes are on the crystal's structure and ground state.", "The gap of a halide in r²SCAN+rVV10 is typically 25 to 35% too narrow, by our tests."], "caution": "Some of these results are doubtful; see the notes after them.", "values": {"stable_charges": null, "transition_levels": null, "formation_energy_with_fermi_level_at_valence_band_top_eV": null, "formation_energy_with_fermi_level_in_mid_gap_eV": null}, "structure": {"cell": {"a": 16.938, "b": 4.642, "c": 9.758, "beta": 110.91}, "sites": [["Sr", "4e", 0, 0.0509, 0.25], ["Te", "8f", 0.1578, 0.4648, 0.5598], ["F", "8f", 0.0587, 0.251, 0.5502], ["F", "8f", 0.0692, 0.4181, 0.8636], ["F", "8f", 0.1055, 0.2657, 0.1567], ["F", "8f", 0.1653, 0.1006, 0.4532], ["F", "8f", 0.2019, 0.2629, 0.7459]], "relaxed_in": "r²SCAN+rVV10", "starting_structure": "a calculated one from the Open Quantum Materials Database"}, "ground_state": {"method": "r²SCAN+rVV10", "program": "our DFT code", "energy_above_hull_meV_per_atom": 0, "magnetic_order": "none"}, "notes_on_the_results": {"notes": ["Charges from +3 to −1 were calculated, in a supercell of 78 atoms whose images lie 9.8 Å apart. There, at one mean-value k-point, away from Γ, VASP relaxed 17 defect structures with PBEsol, and then, with r²SCAN+rVV10, the best at each charge that the defect held. A relaxation stops, often at its first step in the second functional, once it is predicted to gain under 4 meV more in the first or 8 meV in the second, and that gain is counted. One that runs out of steps may have up to 50 meV left. The size correction (after Kumagai and Oba) uses a static permittivity of 7.6 to 13.2 by axis. Of three sites it is on the one that is lowest at a charge of −1, by 0.41 and 0.64 eV in PBEsol. Its other charges were started only there, and on another site its levels may differ. Of the five sites that F has, only three were calculated.", "The band edges are HSE06's, by our DFT code, 6.6 eV apart. Aligned by the mean electrostatic potential, HSE06's valence-band top lies 0.64 eV below r²SCAN+rVV10's, and its conduction-band bottom 0.41 eV above r²SCAN+rVV10's, whose gap is 5.51 eV with the supercell's settings. These values leave out spin–orbit coupling, which narrows the ground state's gap by 0.10 eV. Unless it is said below, a deep level stays put while those edges move, so its depth changes by that edge's shift.", "The defect's levels aren't settled, since at a charge of +3 a run didn't finish or didn't settle.", "The study goes on without counting those runs of the defect, so none of the numbers below is settled. As the Fermi level rises through the gap, the defect's charge goes from +3 to +1, then 0, then −1. (+3/+1) lies 1.44 eV above the valence-band top and 5.12 eV below the conduction-band bottom. It takes more than one electron at once (negative U), and there the charge +2 lies 0.35 eV higher. (+1/0) lies 2.14 eV above the valence-band top and 4.42 eV below the conduction-band bottom. (0/−1) lies 2.65 eV above the valence-band top and 3.91 eV below the conduction-band bottom. A missing state could only deepen the acceptor level.", "At a charge of −1, it has 3 Te at 2.35 to 2.98 Å, 1 F at 2.84 Å and 1 Sr at 3.09 Å, where F had 3 Te at 2.01 to 3.15 Å, 2 F at 2.42 to 2.87 Å and 1 Sr at 2.80 Å (of which 1 F is now 2.89 Å away), and lies 0.4 Å off the site. At a charge of 0, with one unpaired electron and 63% of the atoms' spin on one S, it has 3 Te at 2.49 to 3.03 Å, 4 F at 2.69 to 2.99 Å and 1 Sr at 3.14 Å, where F had 3 Te at 2.01 to 3.15 Å, 4 F at 2.42 to 3.05 Å and 1 Sr at 2.80 Å, and lies 0.4 Å off the site. At a charge of +1, it has 1 F at 1.68 Å, where F had 1 Te at 2.01 Å, 1 F at 2.42 Å and 1 Sr at 2.80 Å (of which 1 Sr is now 3.17 Å away and 1 Te is now 2.36 Å away), and lies 0.6 Å off the site, and 4 F atoms have moved 0.7 to 0.9 Å off their sites. At a charge of +3, it has 2 F at 1.61 Å, where F had 1 Te at 2.01 Å, 1 F at 2.42 Å and 1 Sr at 2.80 Å (of which 1 Sr is now 3.31 Å away and 1 Te is now 2.77 Å away), and lies 0.3 Å off the site, and 2 F atoms have moved 1.0 to 1.1 Å towards the defect's site.", "Formation energy, not settled: 1.69 eV with the Fermi level in mid-gap (−2.69 eV at the valence-band top and −1.59 eV at the conduction-band bottom), under the conditions of growth that favour the defect most, with chemical potentials, counted from the elements at 0 K, of 0.00 eV for S and −2.90 eV for F, in equilibrium with elemental S, elemental Te and solid SrF₂ from the Materials Project. Where the energy is below zero, the defect would form until it had moved the Fermi level.", "At a charge of 0 the defect can capture an electron from the conduction-band bottom, which frees 3.91 eV. Its luminescence isn't settled, since its levels aren't, so these numbers are only for information. The atoms then move, by 3.8 amu^½ Å in mass-weighted distance, and give 1.25 eV to phonons, so the emission peaks at 2.66 eV. Of that relaxation, 0.51 eV is the correction for the cell's size, mostly for the ions' polarisation beyond it. The motion and its forces are only those within the cell. By the forces that set off that motion, the phonons' mean energy is 51 meV, and so the Huang–Rhys factor is 24. That makes the band 0.60 eV wide at half its height in the cold, and 0.69 eV at 300 K. The two states' parabolas cross 1.4 eV up, which is the classical barrier to capture without light. Any error in HSE06's gap passes into these energies.", "At a charge of +3 at least one starting structure didn't settle, or rearranged the whole cell, and is left out."]}, "run_times": {"this_property": ["Our DFT code, r²SCAN single point (26 atoms, 36 k-points): 19 s on 4 vCPUs (AMD EPYC).", "Our DFT code, r²SCAN single point (26 atoms, 108 k-points): 11 s on 16 vCPUs (AMD EPYC).", "Our DFT code, r²SCAN single point with band energies, 3 runs (26 atoms, 36 k-points): from 8 s (bands at 15 k-points) to 17 s (bands at 33 k-points) on 16 vCPUs (AMD EPYC), summing to 38 s.", "Our DFT code, HSE06 single point with band energies (26 atoms, 16 k-points, bands at 4 k-points): 89 s on 16 vCPUs (AMD EPYC).", "Our DFT code, r²SCAN single point with band energies (26 atoms, 60 k-points, bands at 4 k-points): 8 s on 16 vCPUs (AMD EPYC).", "Our DFT code, r²SCAN DFPT Γ-point phonons, permittivity and Born charges with their ground state (26 atoms, 36 k-points, further k-points of its own for the field's response): 61 s on 16 vCPUs (AMD EPYC).", "pydefect, finite-size charge corrections, 19 runs: 2 to 3 s each on 4 vCPUs, summing to 50 s.", "Its runs, timed or not, include those on the perfect crystal, and any on an element, but not those behind its hull of competing phases."]}}